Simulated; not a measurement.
{"formula": "Sc2ZrPt", "space_group": "Cmcm", "property": "magnetic moments under pressure", "method": {"name": "r²SCAN, from cells of slightly less and more volume with the shape and atoms relaxed, at 0 K", "program": "dft", "known_error": "In our tests of r²SCAN on three strongly magnetic metals, the net moment's fall with pressure was within 12% of the measured one in two of them, but three times too small in YFe₂, and in 29 crystals whose d ln m/d ln V was 1 or more, another meta-GGA found no magnetic order in half, and typically differed by a factor of two in the rest."}, "notes": ["The values leave out spin–orbit coupling."], "caution": "Some of these results are doubtful; see the notes after them.", "values": {"log_moment_slope_with_log_volume": null, "hydrostatic_bulk_modulus_GPa": 75.9}, "structure": {"cell": {"a": 3.428, "b": 11.435, "c": 8.781}, "sites": [["Sc", "8f", 0, 0.1326, 0.0622], ["Zr", "4c", 0, 0.4404, 0.25], ["Pt", "4c", 0, 0.7478, 0.25]], "relaxed_in": "r²SCAN", "starting_structure": "a calculated one from the Alexandria database"}, "ground_state": {"method": "r²SCAN", "program": "dft", "energy_above_hull_meV_per_atom": 110, "magnetic_order": "ferromagnetic", "kind_of_order_is_decided_in_this_method": false}, "notes_on_the_results": {"notes": ["With 2% less and more volume (steps of 0.02 in ln V), and the shape and atoms relaxed, in the same magnetic order, the pressure changes by +1.64 and −1.40 GPa, which is a bulk modulus of 75.9 GPa. Each 1% of volume changes a by 0.28%, b by 0.11% and c by 0.61%.", "The moments are lost when stretched, so no slope is given. From the squeezed cell to the stretched one, the integral of the spin density's size is 0.133, 0.121 and 0.000 μB per atom.", "Its elastic constants give a hydrostatic bulk modulus of 80.4 GPa instead, so the modulus and any slopes are rough.", "The remaining notes are on the crystal's structure and ground state.", "The magnetic order is undecided, since the lowest states are too close to rank with confidence. DFT often gives a metal weak moments that the real one lacks, so this one's may not be real."]}, "run_times": {"this_property": ["r²SCAN relaxation in a fixed cell, 11 runs (8 atoms, 576 k-points, spin-polarised): from 36 s (2 steps) to 2.3 min (3 steps) on 16 vCPUs (Intel Xeon), summing to 15 min."]}}